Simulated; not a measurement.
{"formula": "Sc3PSe2", "space_group": "C2/m", "property": "Bader charges", "method": {"name": "r²SCAN, with Bader's analysis of the density", "program": "our DFT code", "known_error": "In our tests on over 100 crystals, our DFT code's and VASP's mean charges of an element differed by 0.01 e in the median, and by about 0.3 e at most, in perchlorates, where our DFT code's match a calculation with all the electrons."}, "notes": ["A Bader charge is not an oxidation state: in a salt it's usually smaller, and in an alloy it also counts how the atoms share the space.", "Our own script averages the atoms' charges, and gives any maximum of the density on a bond between two like atoms of a non-metal or metalloid to those atoms.", "Electrons between the atoms, as in an electride, count as an atom's unless the density has a maximum there."], "values": {"mean_charges_e": {"Sc": 1.64, "P": -2.01, "Se": -1.45}, "mean_basin_volumes_Å3": {"Sc": 11.1, "P": 27.6, "Se": 29.2}}, "structure": {"cell": {"a": 6.616, "b": 11.453, "c": 6.678, "beta": 109.31}, "sites": [["Sc", "4i", 0.2742, 0, 0.7706], ["Sc", "8j", 0.2477, 0.3249, 0.7705], ["P", "4g", 0, 0.3329, 0], ["Se", "2a", 0, 0, 0], ["Se", "2d", 0, 0.5, 0.5], ["Se", "4h", 0, 0.1629, 0.5]], "relaxed_in": "r²SCAN", "starting_structure": "a calculated one from the Alexandria database"}, "ground_state": {"method": "r²SCAN", "program": "our DFT code", "energy_above_hull_meV_per_atom": 1, "magnetic_order": "none"}, "run_times": {"this_property": ["Our DFT code, r²SCAN single point with Bader charges (12 atoms, 448 k-points): 19 s on 16 vCPUs (AMD EPYC)."]}}